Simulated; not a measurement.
{"formula": "La2NiBi", "space_group": "Pnma", "property": "surface energy and work function", "of": {"face": "(0 0 1)", "termination": "La, with Bi at 0.49 Å beneath it as cut"}, "method": {"name": "r²SCAN+rVV10 on a slab", "program": "dft", "known_error": "In our r²SCAN tests on four faces of Fe and Ni, work functions were 0.25 to 1.0 eV too low, and Fe's mean surface energy matched measurement; other magnets' are untested."}, "notes": ["The slab was started in the crystal's magnetic order, and no other was tried at the face.", "The surface stress is rough: in our test on one face of a metal, it went from 0.8 to 1.9 N/m with the mesh and the thickness.", "The cut breaks 15.5 La–Bi (3.37 to 3.60 Å) bonds per nm², for the two new faces together.", "The slab is bare and stoichiometric. A learned potential (PET-OMat) chose its cut and starting positions, from which r²SCAN+rVV10 relaxed it. A reconstruction may have been missed, and no other thickness was tried.", "The values leave out spin–orbit coupling."], "caution": "The crystal's structure or ground state is in some doubt; see the notes after the results.", "values": {"surface_energy_J_per_m2": 0.96, "work_function_eV": 2.91, "tensile_surface_stress_averaged_over_directions_N_per_m": 0.7, "outer_atoms_move_out_from_slab_middle_A": {"La": -0.09}}, "structure": {"cell": {"a": 8.366, "b": 4.616, "c": 11.891}, "sites": [["La", "4c", 0.0392, 0.25, 0.1973], ["La", "4c", 0.2757, 0.25, 0.9494], ["Ni", "4c", 0.4445, 0.25, 0.5168], ["Bi", "4c", 0.1674, 0.25, 0.6565]], "relaxed_in": "r²SCAN+rVV10", "starting_structure": "a calculated one from the Open Quantum Materials Database", "slab": {"atoms": 16, "thickness_A": 11.9, "surface_cell": {"a": 4.62, "b": 8.37, "gamma": 90.0}}}, "ground_state": {"method": "r²SCAN+rVV10", "program": "dft", "energy_above_hull_meV_per_atom": 0, "magnetic_order": "antiferromagnetic"}, "notes_on_the_results": {"notes": ["The remaining notes are on the crystal's structure and ground state.", "Only some starts reach its moments, and DFT often gives such a metal moments that the real one lacks, so this one's may not be real."]}, "run_times": {"this_property": ["The learned potential PET-OMat, first guess at the structure, which DFT may not use (16 atoms): 12 s on 4 vCPUs (AMD EPYC).", "The learned potential PET-OMat, screening and relaxations of candidate slabs, 3 runs (at most 96 atoms): from 31 s (1 face) to 4.1 min (15 faces) on 16 vCPUs, summing to 5.3 min.", "r²SCAN+rVV10 relaxation in a fixed cell, 4 runs (spin-polarised, cell with vacuum): from 5.8 min (32 atoms, 32 k-points, 6 steps) to 7.7 min (16 atoms, 40 k-points, 7 steps) on 16 vCPUs (AMD EPYC), summing to 27 min.", "r²SCAN+rVV10 single point, 7 runs (spin-polarised): from 2.8 min (16 atoms, 480 k-points) to 12 min (32 atoms, 48 k-points, cell with vacuum) on 16 vCPUs (AMD EPYC), summing to 37 min.", "Together these used 18 vCPU-hours.", "These runs were for 4 cuts of its faces together."]}}